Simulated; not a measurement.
{"formula": "C16H15ClN4O2", "space_group": "P-1", "property": "effective masses", "method": {"name": "r²SCAN+rVV10 without spin–orbit coupling or phonons, as the bare bands' conductivity masses, averaged over each edge's carriers at 300 K", "program": "The DFT code and BoltzTraP2 26.3.1"}, "notes": ["A carrier's mass is the harmonic mean over directions.", "The distance to the next band is the least at one k-point, among the states within 0.1 eV of the edge.", "Values are capped at 50 mₑ. A heavier mass is only rough, and the interpolation's noise can make it far too light.", "Coordinates of k are in the reciprocal axes of the conventional cell.", "The remaining notes are on the crystal's structure and ground state.", "In a crystal of molecules, the gap in r²SCAN+rVV10 was typically 35 to 45% narrower than by G₀W₀ in our tests."], "values": {"electron_mass_mₑ": 7.7, "electron_masses_by_direction_mₑ": {"at 11° from [11−1]": 3.1, "at 18° from [1−11]": 16, "at 28° from [1−1−1]": "over 50"}, "electron_density_of_states_mass_mₑ": 9.7, "effective_density_of_conduction_states_at_300_K_per_cm3": 7.6e+20, "conduction_bottom_at": "zone-boundary point k = (0, 0.5, 0.5)", "distance_to_the_next_conduction_band_eV": 0.04, "hole_mass_mₑ": 8.8, "hole_masses_by_direction_mₑ": {"at 4° from [11−1]": 3.2, "at 25° from [1−11]": 40, "at 28° from [1−1−1]": "over 50"}, "hole_density_of_states_mass_mₑ": 10, "effective_density_of_valence_states_at_300_K_per_cm3": 7.9e+20, "valence_top_at": "zone-boundary point k = (0, 0.5, 0.5)", "distance_to_the_next_valence_band_eV": 0.18}, "structure": {"cell": {"a": 7.937, "b": 8.171, "c": 12.249, "alpha": 79.89, "beta": 79.23, "gamma": 67.27}, "sites": [["C", "2i", 0.0168, 0.2268, 0.2444], ["C", "2i", 0.0142, 0.3936, 0.2088], ["C", "2i", 0.0161, 0.7674, 0.1119], ["C", "2i", 0.0712, 1.0083, 0.6378], ["C", "2i", 0.0944, 0.8269, 0.6591], ["C", "2i", 0.1279, 0.4312, 0.1099], ["C", "2i", 0.1813, 0.0649, 0.5504], ["C", "2i", 0.2257, 0.7079, 0.5877], ["C", "2i", 0.2604, 0.5778, 0.978], ["C", "2i", 0.3125, 0.9474, 0.4801], ["C", "2i", 0.3319, 0.7681, 0.4994], ["C", "2i", 0.3264, 0.3983, 0.9642], ["C", "2i", 0.3221, 0.7032, 0.9039], ["C", "2i", 0.4709, 0.2566, 0.2616], ["C", "2i", 0.4679, 0.5589, 0.1971], ["C", "2i", 0.4743, 0.8598, 0.1341], ["H", "2i", 0.0336, 0.8957, 0.311], ["H", "2i", -0.0551, 0.7455, 0.1946], ["H", "2i", 0.0735, 0.4956, 0.7447], ["H", "2i", 0.1012, 0.8426, 0.1161], ["H", "2i", 0.1081, 0.1214, 0.1944], ["H", "2i", 0.0835, 0.1567, 0.9457], ["H", "2i", 0.2449, 0.5675, 0.6011], ["H", "2i", 0.3972, 0.9947, 0.4123], ["H", "2i", 0.3691, 0.3335, 0.3238], ["H", "2i", 0.3793, 0.9357, 0.0735], ["H", "2i", 0.4302, 0.6755, 0.4438], ["H", "2i", 0.4107, 0.0942, 0.8808], ["H", "2i", 0.4094, 0.1941, 0.2172], ["H", "2i", 0.4154, 0.8468, 0.6995], ["H", "2i", 0.4038, 0.8782, 0.2187], ["O", "2i", 0.271, 0.8645, 0.9088], ["O", "2i", 0.3434, 0.6178, 0.272], ["N", "2i", 0.1325, 0.5969, 0.072], ["N", "2i", 0.2469, 0.3069, 0.0444], ["N", "2i", 0.4569, 0.3307, 0.8771], ["N", "2i", 0.4581, 0.6224, 0.8179], ["Cl", "2i", 0.1538, 0.2896, 0.5296]], "relaxed_in": "r²SCAN+rVV10", "starting_structure": "a measured one from the Crystallography Open Database"}, "ground_state": {"method": "r²SCAN+rVV10", "program": "dft", "energy_above_hull_meV_per_atom": 222, "magnetic_order": "none"}, "notes_on_the_results": {"notes": ["Electrons, whose edge lies at the zone-boundary point k = (0, 0.5, 0.5): 3.07 mₑ at 11° from [11−1], 16.3 at 18° from [1−11] and 280 at 28° from [1−1−1], with a harmonic mean of 7.68. Their density-of-states mass, with all bands and valleys, is 9.69 mₑ. At the edge's own wavevector, the next band lies 0.25 eV higher. Among the states within 0.1 eV of the edge, that vertical distance falls to about 0.04 eV.", "Holes, whose edge lies at the zone-boundary point k = (0, 0.5, 0.5): 3.24 mₑ at 4° from [11−1], 39.9 at 25° from [1−11] and 140 at 28° from [1−1−1], with a harmonic mean of 8.81. Their density-of-states mass, with all bands and valleys, is 9.97 mₑ. At the edge's own wavevector, the next band lies 0.30 eV lower. Among the states within 0.1 eV of the edge, that vertical distance falls to about 0.18 eV.", "The remaining notes are on the crystal's structure and ground state.", "Its volume ends 7% smaller than in the measured structure from which it began. The calculation leaves out thermal and zero-point expansion."], "on_the_method": {"known_error": "We have no test on crystals of molecules or on bands as narrow as its electrons' and holes', whose masses depend strongly on the functional, and whose real carriers often hop as small polarons."}}, "run_times": {"this_property": ["r²SCAN+rVV10 single point with band energies, 6 runs (76 atoms, 18 k-points): from 10 s (bands at 1 k-point) to 81 s (bands at 320 k-points) on 16 vCPUs (AMD EPYC), summing to 4.6 min.", "BoltzTraP2, band interpolation and Boltzmann transport (76 atoms, 4 bands, 516 irreducible k-points): 4 s on 4 vCPUs (Intel Xeon).", "Together these used 74 vCPU-minutes."]}}